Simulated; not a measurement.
{"material": "amorphous Hf₅₈Al₂₅Ta₁₇ oxide", "nominal_atomic_percent": {"Al": 8.45, "Hf": 19.59, "O": 66.22, "Ta": 5.74}, "how_its_cells_were_made": "The learned potential PET-MAD-S 1.6 cooled 6 melts of about 99 atoms (starting temperature 4200 to 4500 K) at 92 to 99 K/ps, with its pressure corrected to DFT's, to 45% of their starting temperature, and then to 300 K in a few ps. VASP, in r²SCAN+rVV10 without spin, then relaxed each glass's atoms and volume at 0 K. Springs kept the hot anions from pairing. So fast a quench leaves more disorder than a real glass has, and the composition may really crystallise or unmix.", "cells": 6, "density": {"method": "The volume that VASP's r²SCAN+rVV10 gave after the learned potential's quench.", "known_error": "It was 4% from the measured density (root mean square) in 45 oxide glasses and dense films.", "g_per_cm3": 8.06}, "thermal_conductivity": {"method": "Calculated by the harmonic theory of Allen and Feldman, in r²SCAN+rVV10 without spin, by our plane-wave PAW DFT code. That relaxed each cell's atoms again at its volume, to 0.003 eV/Å, and found its force constants by perturbation theory, at 500 eV and Γ. They were interpolated to 4×4×4 wavevectors, with the long-ranged forces of the Born charges. A mode's diffusivity sums its couplings to the others by the heat flux, and we gave that sum's delta function a Gaussian's standard deviation of 1.2 to 1.3 meV, which is four spacings of the lower half of the modes. The modes have Bose–Einstein statistics, and the structure is frozen at every temperature. Anharmonicity, the long free paths of sound waves, any electrons' heat and a film's interfaces are left out.", "known_error": "It usually reads low, and it failed its check on films. For about 55 bulk oxide glasses at room temperature, it gave a median 0.8 of the measured value, and 0.65 to 1.1 for eight in ten. About a quarter of those were measured as diffusivities, which we multiplied by our own heat capacities. For 19 oxide and nitride films the median was 0.8 too, but that range was 0.5 to 1.6, and it predicted the changes between one laboratory's films no better than assuming none. In–Zn and In–Ga–Zn oxides read 0.45 to 0.75, and no oxide of Hf or Zr could be checked. Other temperatures are nearly unchecked, and the cold values can be much lower still, as Si₃N₄'s was at 100 K.", "numerical_tests": "In tests on three to fourteen oxide cells each, other k-points, a higher cutoff or HSE06 moved the value at 300 K by under 2%. Twice the atoms moved Al₂O₃'s by 2%, and SiO₂'s by −1 ± 8%. VASP's force constants, with our own sum, agreed within 3% in two cells.", "cautions": ["Some of these results are doubtful; see the notes after them."], "at_300_k_w_per_m_k": 0.816, "its_standard_error_over_the_cells": 0.02, "by_cell_at_300_k_w_per_m_k": {"1": 0.88, "2": 0.76, "3": 0.769, "4": 0.812, "5": 0.802, "6": 0.874}, "thermal_diffusivity_at_300_k_mm2_per_s": 0.325, "by_temperature_w_per_m_k": {"100 K": 0.372, "150 K": 0.528, "200 K": 0.652, "250 K": 0.746, "300 K": 0.816, "400 K": 0.906, "500 K": 0.957, "600 K": 0.989}, "notes_on_the_results": {"cautions": ["In cell 6, some interpolated modes away from Γ are imaginary, and are left out.", "In cell 6, halving or doubling the Gaussian changes the value at 100 K by 10%."]}}, "minimum_thermal_conductivity": {"method": "Cahill and Pohl's formula, for comparison, with the speeds of sound from Voigt's averages of VASP's r²SCAN+rVV10 elastic constants. For those a learned potential proposed how the ions follow a strain.", "known_error": "For about 75 oxides and nitrides, the value at 300 K was a median 1.0 times the measured one, and 0.7 to 1.6 for eight in ten. Such cells' Young's moduli average about a fifth under the measured ones, so the speeds are probably a tenth low.", "longitudinal_and_transverse_speeds_km_per_s": [4.85, 2.63], "at_300_k_w_per_m_k": 0.96, "at_high_temperature_w_per_m_k": 1.1}, "thermodynamics": {"method": "Our harmonic sums over the same r²SCAN+rVV10 modes of our DFT code, at constant volume.", "known_error": "They weren't checked against measurements. They leave out anharmonicity, expansion, the glass transition and the configurational entropy.", "heat_capacity_j_per_g_k": {"100 K": 0.123, "150 K": 0.187, "200 K": 0.24, "250 K": 0.281, "300 K": 0.312, "400 K": 0.352, "500 K": 0.375, "600 K": 0.39}, "vibrational_entropy_at_300_k_j_per_k_and_mole_of_atoms": 18.6, "zero_point_energy_mev_per_atom": 73.6}, "vibrations": {"method": "Our sums over the same harmonic r²SCAN+rVV10 modes and Allen–Feldman diffusivities of our DFT code, with the cells pooled. A participation ratio is 1 where all atoms share a mode's energy equally.", "known_error": "They weren't checked against measurements. In four cells of various glasses, VASP's wavenumbers agreed within about 5 cm⁻¹ (root mean square). So small a cell describes the lowest band poorly, and overstates a localised mode's participation ratio.", "columns": ["per cent of the modes", "their mean diffusivity in mm²/s", "per cent of the conductivity at 300 K", "their mean participation ratio at Γ", "per cent of the infrared intensity at Γ, by the Born charges of every cell"], "by_wavenumber_per_cm": {"0 to 50": [1.5, 0.901, 5.6, 0.15, 0.1], "50 to 100": [7.1, 0.457, 13.6, 0.21, 0.7], "100 to 150": [8.9, 0.365, 13.3, 0.23, 1.3], "150 to 200": [8.0, 0.302, 9.6, 0.31, 2.7], "200 to 250": [7.3, 0.254, 7.1, 0.35, 5.3], "250 to 300": [7.1, 0.277, 7.2, 0.36, 8.8], "300 to 350": [7.1, 0.312, 7.7, 0.37, 10.6], "350 to 400": [6.9, 0.298, 6.7, 0.38, 9.9], "400 to 450": [6.7, 0.311, 6.4, 0.36, 10.5], "450 to 500": [6.6, 0.29, 5.3, 0.34, 7.9], "500 to 550": [6.1, 0.28, 4.4, 0.32, 9.2], "550 to 600": [5.4, 0.287, 3.6, 0.29, 9.1], "600 to 650": [4.8, 0.295, 3.0, 0.28, 6.1], "650 to 700": [3.9, 0.305, 2.3, 0.27, 5.0], "700 to 750": [3.7, 0.296, 1.8, 0.25, 4.4], "750 to 800": [3.3, 0.266, 1.3, 0.22, 3.3], "800 to 850": [2.6, 0.2, 0.7, 0.16, 2.1], "850 to 900": [1.9, 0.13, 0.3, 0.09, 1.6], "900 to 950": [0.8, 0.07, 0.1, 0.04, 1.0], "950 to 1000": [0.3, 0.071, 0.0, 0.04, 0.4]}}, "dielectric_response": {"method": "Perturbation theory in r²SCAN+rVV10 by our DFT code, on a shifted 2×2×2 mesh, with the ions' part from the harmonic modes at Γ. One soft mode can dominate that part in a cell, so these are medians over every cell.", "known_error": "These weren't themselves checked against measurements. In 356 oxide cells both constants were a median 2% above those of a method in VASP, whose static constant erred by about 25% against measured oxides. That one was 1.6 to 1.8 times too high for five of nine films with much La or Zr, and only 0.4 to 0.6 of the four highest measured constants, those of Nb₂O₅, SrTa₂O₆, LaLuO₃ and a bismuth borate.", "electronic_dielectric_constant": 4.1, "static_dielectric_constant": 18.4, "mean_born_charges_e": {"Al": 3.05, "Hf": 4.96, "O": -2.37, "Ta": 5.8}}, "run_times": ["r²SCAN+rVV10 relaxation, perturbation theory with a field and Allen–Feldman sums in our DFT code, 6 runs (98 to 100 atoms): 570 to 687 s each on 16 vCPUs (AMD EPYC)."]}